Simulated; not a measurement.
{"step": "BNB* → BN* + B*", "face": "Ir(111)", "about": "Part of a survey of atoms and small clusters of C, B, Si and P, some with N or O, which a precursor or co-reactant might leave in the thermal atomic layer deposition of Ir on itself. The slab was cut from the crystal at rev-vdW-DF2's lattice (a = 3.859 Å), and is 11.1 Å thick, with its lowest 67% of atoms held. In rev-vdW-DF2's tests of this slab with Cl, CO and an adatom, a finer k-mesh than the energies' moved an energy of adsorption by up to 0.02 eV (1.0%), a wider cell (where the site was the same) by 0.05 eV (2.3%), and more held layers by 0.06 eV (2.9%), where the percentages are of those energies' mean size.", "method": "Plane-wave PAW DFT in our DFT code. rev-vdW-DF2 made the structures and vibrations, from starts that learned potentials proposed, and r²SCAN+rVV10, optB88-vdW and RPBE are single points on those structures. optB88-vdW is close kin to rev-vdW-DF2, so their agreement shows little, and RPBE has no dispersion, so it binds large fragments too weakly. A star marks what is adsorbed. Each fragment is alone in its cell on a clean face, where a film that grows is crowded and rough. Energies are electronic, with no zero-point energy unless they say so. The slab is Ir96, with its lowest 64 atoms held, in a cell of 1.03 nm² by 27.5 Å, with a dipole correction. Its k-mesh is 2×2 shifted for structures and 3×3 shifted for energies, which are extrapolated from a Gaussian smearing of 0.2 eV. Each energy had a search for lower electronic states. rev-vdW-DF2's also tested for a magnet, and the other methods have spin only where it found one. Wavenumbers are with the slab held still, so by the reduced mass the stretch of a bond to one of its atoms is too low, by up to about half where that atom is much the lighter. Reactants and products are each at their lowest found, and apart, from runs that aren't among those timed here. Atoms count as bonded within 1.22 times the sum of their covalent radii plus 0.1 Å, and hollows of different stacking aren't told apart.", "search": "The learned potential PET-MAD began 18 scans and 40 guesses with the bonds half made, and refined the lowest, which it also tried at 24 other places. Another learned potential climbed from 32 copies of the lowest tops. DFT tried 3 of the lowest paths, and a lower one may exist. Moves between sites and conformers are taken to be faster than the step. One calculator jumped between all these structures, which is the likely cause of any warning on its trajectory's energy.", "known_errors": ["Against 15 barriers of small molecules on Ru, Rh, Ir and NiAl, derived from measurements (three are those of functionals that match molecular beams, one of them RPBE), the mean absolute error was 0.41 eV (46% of the mean size) in rev-vdW-DF2, 0.50 (55%) in r²SCAN+rVV10, 0.35 (39%) in optB88-vdW and 0.16 (18%) in RPBE. On average rev-vdW-DF2 put the 7 from the gas 0.56 eV (77%) too low, the 5 splittings on the surface 0.29 eV (31%) too low and the 3 recombinations 0.28 eV (22%) too high. In rev-vdW-DF2, 29 differences between them of over 0.2 eV (0.87 on average) were 58% off, and 86% had the right sign. So rev-vdW-DF2 missed our pass mark (0.2 eV and 25%, with differences under 50% off and 85% right in sign). RPBE met it. Trends between faces are barely tested. No measured case had a halogen, a precursor or a large ligand, or was on Mo or a silicide.", "No measured case had B, Si, P, a bare cluster or a C–C scission, and the error in an energy of formation grows with each atom.", "A random 162 steps were searched again on PET-MAD alone, about three times as hard and from another seed. In rev-vdW-DF2 its top was over 0.1 eV lower (about 14% of a typical barrier) in 24, and that much higher in 11. Only 10 of the lower ones were converged saddles that lead to the products, and those were at most 0.5 eV lower.", "As a test of the program alone, VASP made r²SCAN+rVV10 single points on the same structures for 1099 steps of smaller fragments without spin. Its barriers differed from our DFT code's by a mean 0.004 eV (0.6% of their mean size), and by at most 0.03."], "outcome": "The top is a saddle that was converged on DFT's forces, with a negative curvature along its mode. DFT relaxations from its two sides gave the structures before and after it. Those could stop at 0.05 eV/Å, so either may be a shelf and no true minimum.", "top_above_the_reactants_eV": {"rev-vdW-DF2": 1.63, "r²SCAN+rVV10": 1.62, "optB88-vdW": 1.62, "RPBE": 1.65, "range": "0.03 eV, 2% of their mean size (0.01 eV without RPBE)"}, "reaction_energy_eV": {"rev-vdW-DF2": 0.93, "r²SCAN+rVV10": 0.81, "optB88-vdW": 1.0, "RPBE": 1.03, "range": "0.22 eV, 23% of their mean size (0.19 eV without RPBE)", "signs": "agree"}, "rates": {"about": "By transition-state theory, at kT/h over the highest in free energy of the top and the two sides, with no tunnelling, diffusion or count of equivalent paths. Where two fragments meet, a constant is per site, and is to be multiplied by both coverages. The adsorbate's atoms vibrate harmonically on a rigid slab, with imaginary modes and those under 50 cm⁻¹ raised to that, which understates the entropy of what is loosely bound.", "°C": [200, 300, 400], "forward": {"rev-vdW-DF2_zero_point_change_to_the_top_eV": -0.03, "rev-vdW-DF2_prefactor_over_the_top_at_300_°C_per_s": "6.7e+12", "log10_rate_constant_per_s": {"rev-vdW-DF2": [-4.3, -1.3, 0.9], "r²SCAN+rVV10": [-4.2, -1.2, 1.0], "optB88-vdW": [-4.2, -1.2, 0.9], "RPBE": [-4.5, -1.5, 0.7], "range": [0.3, 0.3, 0.3], "range_without_RPBE": [0.1, 0.1, 0.1]}}, "backward": {"rev-vdW-DF2_zero_point_change_to_the_top_eV": -0.01, "rev-vdW-DF2_prefactor_over_the_top_at_300_°C_per_s": "8.1e+12", "log10_rate_constant_per_s": {"rev-vdW-DF2": [5.5, 6.9, 7.8], "r²SCAN+rVV10": [4.4, 5.9, 7.0], "optB88-vdW": [6.3, 7.5, 8.3], "RPBE": [6.4, 7.6, 8.4], "range": [2.0, 1.7, 1.4], "range_without_RPBE": [1.9, 1.6, 1.3]}}}, "in_rev-vdW-DF2": {"apart": {"BNB*": "B to 3 Ir (×2); N to 1 Ir", "B*": "B to 3 Ir", "BN*": "B to 3 Ir; N to 3 Ir"}, "along_the_path": {"before": {"eV_against_the_top_on_the_structures_mesh": -1.59, "parting_N2–B3_Å": 1.42, "bonded": "B to 3 Ir (×2); N to 1 Ir"}, "top": {"eV_against_the_top_on_the_structures_mesh": 0.0, "parting_N2–B3_Å": 2.6, "bonded": "B to 3 Ir (×2); N to 1 Ir"}, "after": {"eV_against_the_top_on_the_structures_mesh": -0.21, "parting_N2–B3_Å": 3.36, "bonded": "B to 3 Ir (×2); N to 1 Ir"}}, "at_the_top": {"bonds_to_the_slab_Å": {"B1–Ir(s)": [1.97, 2.28, 2.3], "N2–Ir(s)": [2.05], "B3–Ir(s)": [1.99, 2.0, 2.06]}, "own_bonds_Å": {"B1–N2": 1.37}, "bader_charge_e": 0.25, "bader_charges_e": {"B1": 1.1, "N2": -1.31, "B3": 0.46}, "work_function_eV": {"clean": 5.75, "with_it": 5.83}, "d_band_centre_of_the_bonded_atoms_when_clean_eV": -2.13, "largest_move_of_a_slab_atom_Å": 0.19, "wavenumbers_cm-1": "125i 230 282 397 445 513 547 594 1334", "structure_Å": "B1 0.00 0.00 1.52; N2 0.44 -1.21 1.97; B3 -1.40 -2.88 1.20; Ir(s) -1.45 -1.11 0.14; Ir(s) -0.07 1.30 0.05; Ir(s) 1.39 -1.23 0.16; Ir(s) 0.04 -3.64 0.03; Ir(s) -2.87 -3.58 0.06"}}, "run_times": ["a search for a fragment's poses with the learned potential PET-MAD (99 atoms): 440 s on 16 vCPUs (AMD EPYC).", "a search for a step's saddles with the learned potential PET-MAD (99 atoms): 561 s on 16 vCPUs (AMD EPYC).", "rev-vdW-DF2 search for a saddle and its ends in our DFT code, with the learned potential PET-MAD choosing the steps, 2 runs (99 atoms): 734 to 1,756 s each on 16 vCPUs (AMD EPYC, Intel Xeon).", "rev-vdW-DF2 relaxation of a slab in our DFT code (96 atoms): 58 s on 16 vCPUs (AMD EPYC).", "rev-vdW-DF2 single point on a slab in our DFT code, with a search for lower electronic states, 3 runs (96 to 99 atoms): 30 to 490 s each on 16 vCPUs (AMD EPYC).", "r²SCAN+rVV10 single point on a slab in our DFT code, with a search for lower electronic states, 2 runs (96 to 99 atoms): 206 to 344 s each on 16 vCPUs (AMD EPYC, Intel Xeon).", "optB88-vdW single point on a slab in our DFT code, with a search for lower electronic states, 2 runs (96 to 99 atoms): 52 to 99 s each on 16 vCPUs (AMD EPYC, Intel Xeon).", "RPBE single point on a slab in our DFT code, with a search for lower electronic states, 2 runs (96 to 99 atoms): 39 to 132 s each on 16 vCPUs (AMD EPYC, Intel Xeon).", "searches for saddles and their ends with a learned potential, and not DFT (99 atoms): 20 s on one shared H100.", "rev-vdW-DF2 force constants of an adsorbate by finite differences in our DFT code (99 atoms): 584 s on 16 vCPUs (AMD EPYC)."]}